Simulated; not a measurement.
{"formula": "NdTe2", "space_group": "P4/nmm", "property": "a lanthanide's 4f levels, the gap with them, and whether a valence holds", "method": {"name": "r²SCAN+U on the 4f shell, starting from the crystal as relaxed in r²SCAN+rVV10", "program": "our DFT code", "settings": {"U": 5, "valence": 3}, "run_in": "r²SCAN+U, with Nd³⁺ and U = 5 eV", "in_general": "The crystal is recalculated, unmoved, with U on the 4f electrons, their spins usually parallel, without spin–orbit coupling or multiplets. Gaps are mostly too narrow: at U = 5 eV, EuO gets 0.3 eV in its measured cell, against 0.9 measured (Steeneken, arXiv:1203.6771), and less if relaxed without U. Trivalent ions' 4f levels lie 1.5 to 2.5 eV too low against anions' states, which widens Ce³⁺'s gaps. Our DFT code or VASP gives the states and their weights on the 4f shell, and our own scripts steer the shell to its valence and read the levels from those weights.", "caveats": ["The U of 5 eV was chosen here among published values, partly by the measured gaps of the lanthanides' sesquioxides, which may have included this crystal.", "Our PAW files hold the 4f electrons of Nd in the core, as those of a trivalent ion, so its 4f moments and levels are left out unless a method treats that shell by name."]}, "notes": ["Which orbitals are filled was chosen by a search in PBEsol+U, which doesn't prove that no filling is lower."], "values": {"band_gap_with_the_4f_electrons_by_r²SCAN+U_in_eV": 0, "position_of_the_highest_filled_4f_level_by_r²SCAN+U_in_eV": -6.6, "position_of_the_lowest_empty_4f_level_by_r²SCAN+U_in_eV": 0.8, "whether_the_4f_shell_keeps_its_valence_in_r²SCAN+U": true}, "structure": {"origin_choice": 2, "cell": {"a": 4.498, "c": 9.087}, "sites": [["Nd", "2c", 0.25, 0.25, 0.2711], ["Te", "2a", 0.75, 0.25, 0], ["Te", "2c", 0.25, 0.25, 0.6305]], "relaxed_in": "r²SCAN+rVV10", "starting_structure": "a calculated one from the Materials Project"}, "notes_on_the_results": {"notes": ["4f levels: our DFT code calculated the crystal again in r²SCAN+U, with U − J = 5 eV on Nd's 4f electrons, which are in the valence, without spin–orbit coupling and without moving an atom. It started Nd as Nd³⁺, 4f³, with all 4f spins parallel.", "The shell keeps that count. Its empty orbitals take 0.12 electrons more, by mixing with the neighbours' states.", "The highest filled 4f level is centred 6.6 eV below the Fermi level, and the lowest empty one 0.8 eV above the Fermi level.", "Band gap with the 4f electrons: none.", "The spin moment on Nd is 3.07 μB, and the net spin moment 3.09 μB per formula unit. By Hund's rules the free ion has an orbital moment too, which is left out here, and which opposes the spin, for J = 9/2 and gJ = 3.27 μB."]}, "run_times": {"this_calculation": ["Our DFT code, r²SCAN+U ground state, after a search of 4f occupations in PBEsol+U (6 atoms, 72 k-points, spin-polarised): 83 s on 16 vCPUs (Intel Xeon)."]}}